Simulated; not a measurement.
{"series": "Core levels after a step on hydroxylated wurtzite ZnO(10-10), with 3.0 terminal OH, 3.0 bridging OH and 3.0 H₂O per nm²: MCl₄ binds at O–H and loses Cl as HCl", "what_changes": "the central atom M", "about": "These values are gathered from the members' own records, and the series may have further members that aren't given here. A pair of members is compared in the methods that have both. The methods disagree on it if two put it in opposite orders, each by more than any stated margin, and it's otherwise too close to tell if one is within that margin. Signs are counted likewise. A percentage is null where the mean size is within the margin. Agreement between methods doesn't show that they're right.", "quantities": [{"quantity": "Cl 2p3/2 binding energy from the clean face's vacuum level, in eV", "methods_and_checks": ["Plane-wave PAW DFT in VASP 6.6.1, as the difference of total energies with and without a core hole, corrected on a surface for the hole's periodic images. Each functional takes the same structure, which r²SCAN+rVV10 in our DFT code relaxed, mostly from a learned potential's proposal. Each element's binding energies are tied to one measured line, so the functionals' agreement on their size shows little, and it's their changes between members that test them. The runs have a frozen core, and on our test molecules r²SCAN's 2p shifts of Al, Si, P and S were on average 6 to 7% larger than all-electron PySCF's, by up to 0.6 eV, and some metals' were off by as large a share or more. A small shift whose initial- and final-state parts nearly cancel can be off by a larger one. A member with unlike atoms of an element gives the sort that its note names. Unless the quantity names an element, that atom can be of another element from one member to the next, as the one that binds comes first. Outside metals each face has its own zero, its vacuum level, so a change of binding energy between faces includes that of their potentials, and spectra wouldn't show it as it stands. Members can differ in their site and coverage, and their own records have the known errors."], "members": [{"member": "Si", "note": "2p3/2 of Cl in Cl3Si, bonded to Si; its own record has a doubt; its sort is unchecked against measurements", "r²SCAN": 204.82, "HSE06": 204.89, "PBEsol": 204.7}, {"member": "Ti", "note": "2p3/2 of Cl in Cl3Ti, bonded to Ti; its own record has a doubt; its sort is unchecked against measurements", "r²SCAN": 202.52, "HSE06": 202.6, "PBEsol": 202.49}, {"member": "Zr", "note": "2p3/2 of Cl in Cl3Zr, bonded to Zr; its own record has a doubt; its sort is unchecked against measurements", "r²SCAN": 203.01, "HSE06": 203.09, "PBEsol": 202.98}], "agreement": {"margin": 0.1, "all methods": {"on_each_member's_sign": {"agree": 3, "disagree": 0}, "on_each_pair's_order": {"agree": 3, "disagree": 0}}, "HSE06 against r²SCAN": {"on_each_member's_sign": {"agree": 3, "disagree": 0}, "on_each_pair's_order": {"agree": 3, "disagree": 0}, "mean_difference": 0.0767, "mean_absolute_difference_as_percent_of_the_mean_size": 0.0, "mean_absolute_difference_in_changes_between_members_as_percent_of_their_mean_size": 0.4}, "PBEsol against r²SCAN": {"on_each_member's_sign": {"agree": 3, "disagree": 0}, "on_each_pair's_order": {"agree": 3, "disagree": 0}, "mean_difference": -0.06, "mean_absolute_difference_as_percent_of_the_mean_size": 0.0, "mean_absolute_difference_in_changes_between_members_as_percent_of_their_mean_size": 3.9}}}, {"quantity": "shift from the substrate's own line, of a surface atom that the species has changed, in eV", "methods_and_checks": ["Plane-wave PAW DFT in VASP 6.6.1, as the difference of total energies with and without a core hole, corrected on a surface for the hole's periodic images. Each functional takes the same structure, which r²SCAN+rVV10 in our DFT code relaxed, mostly from a learned potential's proposal. Each element's binding energies are tied to one measured line, so the functionals' agreement on their size shows little, and it's their changes between members that test them. The runs have a frozen core, and on our test molecules r²SCAN's 2p shifts of Al, Si, P and S were on average 6 to 7% larger than all-electron PySCF's, by up to 0.6 eV, and some metals' were off by as large a share or more. A small shift whose initial- and final-state parts nearly cancel can be off by a larger one. A member with unlike atoms of an element gives the sort that its note names. Unless the quantity names an element, that atom can be of another element from one member to the next, as the one that binds comes first. Outside metals each face has its own zero, its vacuum level, so a change of binding energy between faces includes that of their potentials, and spectra wouldn't show it as it stands. Members can differ in their site and coverage, and their own records have the known errors."], "members": [{"member": "Si", "note": "1s of surface O bonded to Zn, and to Si of the species; its own record has a doubt; its sort is unchecked against measurements", "r²SCAN": 0.81, "HSE06": 0.83, "PBEsol": 0.73}, {"member": "Ti", "note": "1s of surface O bonded to Zn, and to Ti of the species; its own record has a doubt; its sort is unchecked against measurements", "r²SCAN": 0.01, "HSE06": 0.04, "PBEsol": -0.04}, {"member": "Zr", "note": "1s of surface O bonded to H and Zn, and to Zr of the species; its own record has a doubt; its sort is unchecked against measurements", "r²SCAN": 0.98, "HSE06": 1.02, "PBEsol": 0.84}], "agreement": {"margin": 0.1, "all methods": {"on_each_member's_sign": {"agree": 2, "disagree": 0, "too_close_to_tell": 1}, "on_each_pair's_order": {"agree": 3, "disagree": 0}}, "HSE06 against r²SCAN": {"on_each_member's_sign": {"agree": 2, "disagree": 0, "too_close_to_tell": 1}, "on_each_pair's_order": {"agree": 3, "disagree": 0}, "mean_difference": 0.03, "mean_absolute_difference_as_percent_of_the_mean_size": 5.0, "mean_absolute_difference_in_changes_between_members_as_percent_of_their_mean_size": 2.1}, "PBEsol against r²SCAN": {"on_each_member's_sign": {"agree": 2, "disagree": 0, "too_close_to_tell": 1}, "on_each_pair's_order": {"agree": 3, "disagree": 0}, "mean_difference": -0.09, "mean_absolute_difference_as_percent_of_the_mean_size": 15.0, "mean_absolute_difference_in_changes_between_members_as_percent_of_their_mean_size": 9.3}}}]}